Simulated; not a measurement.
{"material": "amorphous Al₅₄La₃₉Ta₇ oxide", "family": "amorphous high-κ oxides", "design": {"base": "Al", "second": "Ta", "second_percent": 7, "third": "La", "third_percent": 39, "fourth": null, "fourth_percent": 0, "nitrogen": 0}, "nominal_atomic_percent": {"Al": 21.01, "La": 15.18, "O": 61.09, "Ta": 2.72}, "method": "One cell of this glass, which learned potentials quenched from the melt and DFT then relaxed. One cell's values scatter about the glass's. Springs kept the hot anions from pairing. So fast a quench leaves more disorder than a real glass has, and the composition may really crystallise or unmix. VASP then calculated the cells in r²SCAN+rVV10 at one k-point, without spin. A cell counts as relaxed if no force is over 0.15 eV/Å. A learned potential proposes how the ions follow a strain or a field, and directions in which it slides are pinned. That can leave one cell's modulus a fifth too high. The moduli are Voigt's averages, an upper bound. Neighbours are counted within 1.32 times the cation's usual distance to its three nearest anions, and their means are over the cations. The mean bond length averages each kind of bond's median. The formation energy is from the elements' crystals and molecules, whose runs had their own cutoff and k-meshes, with no correction. The electrons' responses are plain r²SCAN's. The spectrum is of independent electrons on a finer mesh, with the empty bands raised by HSE06's shift. Tauc's line is fitted where α is 30,000 to 200,000 per cm, and no gap is given where it ends well below the cells' lowest transitions. The index is at 633 nm, from ε∞ in a finite field, with that spectrum's dispersion.", "check_against_measurements": {"summary": "Against measurements on dense films and bulk glasses of oxides and oxynitrides, this method's mean error, and its root-mean-square error in a change, were: density 1% low and 5% (45 cases); Young's modulus 18% low and 21% (29 cases); index 1% high and 3% (34 cases); dielectric constant κ 3% low and 37% (76 cases); Tauc gap 13% low and 23% (31 cases, and 1 with no value). Over amorphous materials of all sorts, they were 1% high and 2% for 50 bond lengths, and 1% high and 13% for 53 coordination numbers. No formation energy or thermal conductivity was compared.", "properties": {"density": {"bar": "met", "least_change_taken_as_resolved": "12%"}, "Young's modulus": {"bar": "missed, with an error in a change of 21% (23% among films), against a bar of 11% and 64% for predicting no change", "least_change_taken_as_resolved": "26%"}, "refractive index": {"bar": "missed, with an error in a change of 4.1% among films, against a bar of 3.5% and 19% for predicting no change", "least_change_taken_as_resolved": "7%"}, "dielectric constant κ": {"bar": "missed, with an error in a change of 37% (45% among films), against a bar of 15% and 90% for predicting no change", "least_change_taken_as_resolved": "57%"}, "Tauc gap": {"bar": "missed, with an error in a change of 23%, against a bar of 9% and 39% for predicting no change", "least_change_taken_as_resolved": "26%"}, "mean bond length": {"bar": "missed, with an error in a change of 2.7% among films, against a bar of 2% and 22% for predicting no change", "least_change_taken_as_resolved": "4%"}, "mean coordination number": {"bar": "missed, with an error in a change of 13% (15% among films), against a bar of 10% and 69% for predicting no change", "least_change_taken_as_resolved": "17%"}}}, "known_limit": "In the comparison with measurements, five of nine films with much La or Zr had a calculated κ of 1.6 to 1.8 times the measured one, though two of LaLuO₃ had a third too little. So a rise in κ that comes from adding either may not be real.", "atoms_in_the_cell": {"Al": 22, "La": 15, "O": 63, "Ta": 3}, "density_g_per_cm3": 5.101, "youngs_modulus_gpa": 96.647, "mean_coordination": 5.55, "mean_bond_length_angstrom": 2.143, "formation_energy_ev_per_atom": -3.444, "static_dielectric_constant": 17.443, "refractive_index": 1.884, "tauc_gap_ev": 5.526, "bulk_modulus_gpa": 88.025, "shear_modulus_gpa": 36.692, "electronic_dielectric_constant": 3.463, "hse06_gap_between_levels_at_gamma_ev": 5.441, "failures": [], "structure_from_the_learned_potential": {"cubic_cell_side_angstrom": 11.117, "positions_angstrom": {"Al": [[4.231, 4.732, 9.694], [9.718, 0.996, 2.574], [10.076, 5.096, 5.643], [6.623, 6.317, 10.008], [9.485, 2.02, 6.882], [9.23, 6.284, 9.997], [5.897, 1.882, 4.569], [4.067, 10.715, 0.584], [1.049, 10.791, 1.439], [3.607, 0.41, 8.724], [8.299, 3.129, 4.137], [1.39, 0.51, 6.999], [11.001, 8.081, 0.952], [5.263, 10.033, 3.098], [0.856, 5.424, 10.835], [5.471, 9.017, 9.244], [5.723, 1.792, 10.335], [7.98, 0.018, 8.691], [0.197, 6.734, 8.006], [3.887, 3.534, 2.933], [3.468, 2.015, 5.867], [6.87, 1.075, 1.919]], "La": [[6.601, 3.191, 7.595], [7.76, 8.71, 1.321], [6.343, 10.448, 6.206], [11.026, 9.748, 9.102], [3.57, 7.446, 0.477], [1.48, 3.624, 8.029], [9.652, 5.525, 2.26], [2.826, 8.804, 7.085], [6.386, 6.475, 4.152], [0.665, 2.353, 4.364], [2.05, 2.642, 0.617], [10.51, 9.432, 4.802], [2.144, 5.616, 4.574], [6.372, 4.311, 1.4], [9.643, 2.434, 10.459]], "O": [[7.182, 9.523, 8.414], [7.397, 2.387, 5.448], [8.771, 6.219, 6.043], [4.118, 9.544, 4.598], [3.829, 9.441, 2.021], [8.537, 0.511, 7.078], [0.139, 1.764, 6.957], [3.529, 5.006, 8.045], [8.376, 9.065, 5.806], [2.12, 3.68, 2.898], [0.318, 5.516, 6.756], [4.234, 2.412, 4.214], [6.09, 0.196, 4.015], [10.836, 5.691, 9.415], [0.679, 2.402, 9.829], [4.65, 10.27, 7.999], [0.55, 9.564, 0.326], [8.962, 2.99, 8.273], [4.324, 3.034, 1.32], [10.066, 7.938, 7.732], [11.108, 1.069, 1.482], [5.983, 5.354, 8.657], [6.961, 2.094, 0.435], [2.472, 4.799, 10.404], [5.622, 10.997, 1.489], [6.787, 2.472, 3.045], [9.332, 0.12, 9.78], [2.306, 3.479, 5.767], [4.247, 0.828, 10.324], [8.352, 0.127, 1.964], [2.852, 7.185, 2.832], [2.233, 0.758, 5.443], [4.164, 9.392, 10.512], [9.679, 7.661, 10.964], [4.784, 5.042, 3.148], [1.128, 6.875, 0.639], [5.061, 3.218, 9.635], [10.102, 8.034, 2.459], [6.682, 1.136, 9.022], [0.492, 10.103, 6.726], [8.017, 5.244, 10.763], [8.026, 6.842, 8.849], [5.179, 1.527, 6.274], [2.56, 0.39, 1.066], [10.969, 5.28, 4.149], [5.733, 4.894, 6.046], [2.975, 1.747, 7.69], [6.347, 8.01, 10.562], [6.369, 8.691, 3.171], [1.475, 7.735, 8.571], [7.461, 6.546, 1.982], [9.499, 2.721, 2.875], [1.216, 9.937, 2.978], [9.707, 3.342, 5.568], [5.075, 5.716, 10.951], [6.342, 7.5, 6.535], [3.687, 6.844, 5.883], [10.31, 0.467, 4.129], [4.574, 7.65, 8.466], [2.009, 10.77, 8.552], [8.025, 4.805, 3.768], [1.552, 8.17, 4.991], [10.999, 4.298, 0.626]], "Ta": [[8.193, 7.685, 7.083], [4.875, 6.126, 7.184], [2.651, 8.865, 3.602]]}}, "structure_relaxed_by_dft": {"cubic_cell_side_angstrom": 11.124, "positions_angstrom": {"Al": [[4.238, 4.728, 9.699], [9.721, 1.001, 2.585], [10.091, 5.102, 5.648], [6.635, 6.313, 10.014], [9.477, 2.025, 6.873], [9.24, 6.254, 10.005], [5.903, 1.895, 4.584], [4.071, 10.716, 0.58], [1.048, 10.801, 1.454], [3.627, 0.43, 8.715], [8.298, 3.142, 4.14], [1.387, 0.521, 6.991], [11.004, 8.085, 0.958], [5.258, 10.041, 3.102], [0.863, 5.435, 10.838], [5.472, 9.017, 9.244], [5.73, 1.785, 10.362], [7.982, 0.011, 8.684], [0.191, 6.754, 8.004], [3.889, 3.528, 2.929], [3.469, 2.034, 5.869], [6.871, 1.066, 1.946]], "La": [[6.596, 3.18, 7.612], [7.76, 8.708, 1.334], [6.35, 10.443, 6.184], [11.057, 9.771, 9.11], [3.59, 7.435, 0.502], [1.479, 3.64, 8.024], [9.659, 5.54, 2.263], [2.823, 8.82, 7.096], [6.382, 6.469, 4.152], [0.652, 2.363, 4.372], [2.053, 2.634, 0.614], [10.522, 9.432, 4.805], [2.154, 5.623, 4.55], [6.372, 4.305, 1.389], [9.639, 2.44, 10.457]], "O": [[7.187, 9.513, 8.399], [7.407, 2.396, 5.459], [8.797, 6.238, 6.039], [4.137, 9.559, 4.624], [3.826, 9.466, 2.036], [8.517, 0.522, 7.075], [0.127, 1.768, 6.952], [3.529, 5.0, 8.06], [8.382, 9.076, 5.809], [2.12, 3.664, 2.89], [0.316, 5.529, 6.76], [4.247, 2.44, 4.231], [6.088, 0.216, 3.99], [10.859, 5.703, 9.413], [0.672, 2.401, 9.832], [4.659, 10.274, 8.004], [0.509, 9.586, 0.341], [8.951, 2.994, 8.271], [4.328, 3.013, 1.32], [10.067, 7.966, 7.75], [0.012, 1.089, 1.522], [5.973, 5.349, 8.675], [6.975, 2.086, 0.455], [2.475, 4.789, 10.413], [5.63, 10.997, 1.48], [6.788, 2.48, 3.057], [9.339, 0.106, 9.773], [2.309, 3.5, 5.764], [4.255, 0.82, 10.328], [8.361, 0.122, 1.975], [2.879, 7.197, 2.835], [2.237, 0.776, 5.441], [4.177, 9.382, 10.531], [9.678, 7.62, 10.997], [4.773, 5.048, 3.13], [1.139, 6.892, 0.634], [5.071, 3.213, 9.661], [10.1, 8.042, 2.469], [6.688, 1.123, 9.051], [0.508, 10.111, 6.723], [8.022, 5.212, 10.771], [8.041, 6.812, 8.852], [5.183, 1.517, 6.276], [2.556, 0.379, 1.038], [10.981, 5.275, 4.148], [5.739, 4.882, 6.056], [2.99, 1.772, 7.69], [6.363, 8.008, 10.554], [6.371, 8.7, 3.188], [1.474, 7.752, 8.566], [7.443, 6.546, 1.959], [9.486, 2.724, 2.874], [1.223, 9.948, 2.987], [9.713, 3.353, 5.564], [5.076, 5.723, 10.957], [6.351, 7.485, 6.534], [3.682, 6.84, 5.89], [10.302, 0.471, 4.149], [4.582, 7.659, 8.454], [2.029, 10.793, 8.538], [8.022, 4.815, 3.76], [1.544, 8.164, 4.994], [10.978, 4.325, 0.612]], "Ta": [[8.199, 7.693, 7.091], [4.88, 6.128, 7.191], [2.661, 8.877, 3.622]]}}, "run_times": ["melt and quench on the learned potential PET-MAD-S 1.6 (with VASP's single points, to correct its pressure), 6 runs (97 to 103 atoms): 3,171 to 7,153 s each on 4 vCPUs (AMD EPYC, Intel Xeon).", "r²SCAN+rVV10 relaxation in VASP, 6 runs (97 to 103 atoms): 354 to 3,062 s each on 16 vCPUs (AMD EPYC, Intel Xeon).", "r²SCAN response to a field in VASP, 4 runs (97 to 103 atoms): 1,240 to 1,854 s each on 16 vCPUs (AMD EPYC).", "r²SCAN+rVV10 force constants in VASP, 4 runs (97 to 103 atoms): 521 to 992 s each on 16 vCPUs (AMD EPYC).", "r²SCAN+rVV10 elastic constants in VASP, 6 runs (97 to 103 atoms): 933 to 2,946 s each on 16 vCPUs (AMD EPYC).", "HSE06 levels in VASP, 4 runs (97 to 103 atoms): 162 to 465 s each on 16 vCPUs (AMD EPYC, Intel Xeon).", "r²SCAN optical spectrum in VASP, 4 runs (97 to 103 atoms): 540 to 735 s each on 16 vCPUs (AMD EPYC, Intel Xeon)."]}